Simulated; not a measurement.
{"formula": "RaSrYNbO6", "space_group": "C2/c", "property": "electric field gradients and quadrupole couplings", "method": {"name": "r²SCAN", "program": "dft", "known_error": "In our tests on 74 crystals, 83 quadrupole couplings of various elements lay typically 10% from the measured ones, and within 25% four times in five, though small ones can be far off."}, "notes": ["The gradients are for atoms at rest. Vzz is the tensor's principal value of largest size. A coupling is the size of eQVzz/h, for the isotope's tabulated quadrupole moment Q (Stone, IAEA, INDC(NDS)-0833, 2021). A site's number counts its element's sites in the structure's order.", "We haven't compared a gradient at Ra with measurement, so the known error doesn't cover it.", "The values leave out spin–orbit coupling.", "The remaining notes are on the crystal's structure and ground state.", "Nearly all the compounds of Ra from which the hull is built are copies of like elements' compounds, so a missing competing phase is likelier than usual.", "In a wide-gap oxide of Ti, V, Nb, Ta, Mo or W, the gap in r²SCAN is typically 0 to 15% below the measured edge of absorption, by our tests."], "caution": "Some of these results are doubtful; see the notes after them.", "structure": {"cell": {"a": 8.408, "b": 8.448, "c": 8.403, "beta": 90.05}, "sites": [["Ra", "4e", 0, 0.5053, 0.25], ["Sr", "4e", 0, 0.0089, 0.25], ["Y", "4c", 0.25, 0.25, 0], ["Nb", "4d", 0.25, 0.25, 0.5], ["O", "8f", 0.015, 0.226, 0.5377], ["O", "8f", 0.2113, 0.2395, 0.2649], ["O", "8f", 0.2342, 0.4854, 0.4974]], "relaxed_in": "r²SCAN", "starting_structure": "a guess, made by putting other elements into another crystal's structure, with its cell estimated from like compounds, by learned potentials and a fit to DFT's volumes"}, "values": {"sites": {"Ra": {"Vzz_1e21_V_per_m2": 4.57, "asymmetry": 0.31}, "Sr": {"Vzz_1e21_V_per_m2": -5.24, "asymmetry": 0.42, "isotope": "87Sr", "quadrupole_coupling_size_MHz": 38.6, "highest_NQR_line_MHz": 6.35}, "Y": {"Vzz_1e21_V_per_m2": -2.58, "asymmetry": 0.44}, "Nb": {"Vzz_1e21_V_per_m2": -2.85, "asymmetry": 0.48, "Vzz_axis": "at 30° to its shortest bond (to O)", "isotope": "93Nb", "quadrupole_coupling_size_MHz": 22.0, "highest_NQR_line_MHz": 3.6}, "O1": {"Vzz_1e21_V_per_m2": -0.72, "asymmetry": 0.76, "isotope": "17O", "quadrupole_coupling_size_MHz": 0.446, "highest_NQR_line_MHz": 0.123}, "O2": {"Vzz_1e21_V_per_m2": 0.64, "asymmetry": 0.9, "isotope": "17O", "quadrupole_coupling_size_MHz": 0.399, "highest_NQR_line_MHz": 0.107}, "O3": {"Vzz_1e21_V_per_m2": -0.91, "asymmetry": 0.14, "isotope": "17O", "quadrupole_coupling_size_MHz": 0.561, "highest_NQR_line_MHz": 0.168}}}, "ground_state": {"method": "r²SCAN", "program": "dft", "energy_above_hull_meV_per_atom": 29, "magnetic_order": "none"}, "notes_on_the_results": {"notes": ["By Löwdin's projections, Nb's d orbitals hold 3.04 electrons, and dxy + dx²−y² − (dxz + dyz)/2 − dz² is −0.01, with z along the axis of Vzz. These counts move charge from anions to cations, so they compare only between sites with like neighbours, and to about 0.03 electron. A positive imbalance makes Vzz more positive, but uneven p orbitals, which aren't counted, often outweigh it.", "Where the asymmetry is near 1, Vzz's sign and axis say little.", "The remaining notes are on the crystal's structure and ground state.", "The crystal's relaxation began in space group P-1 with 20 atoms in the primitive cell, and ended within 0.03 Å of the higher symmetry of space group C2/c."]}, "run_times": {"this_property": ["r²SCAN single point with electric field gradients (20 atoms, 140 k-points): 13 s on 16 vCPUs (AMD EPYC).", "r²SCAN single point (20 atoms, 140 k-points): 42 s on 16 vCPUs (Intel Xeon).", "Together these used 15 vCPU-minutes."]}}